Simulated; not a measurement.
{"formula": "KClO4", "space_group": "Pnma", "property": "orbital make-up of the electronic states", "method": {"name": "r²SCAN, with Löwdin's projections of the states", "program": "our DFT code", "known_error": "In our tests on 61 crystals, our DFT code and VASP agreed within 0.05 eV on a centre and 1 point on a share nine times in ten, but another choice of orbitals often changes a share by 10 to 60% of itself, and typically moves a centre by 0.1 eV, or by 0.3 for an early metal's d and 0.7 for a metal's p."}, "notes": ["Our DFT code projects the states on free atoms' orbitals, made orthogonal by Löwdin's method, and our own script averages over energy, so counts and shares are approximate.", "A shell's centre is the mean energy of the middle 80% of its filled states, over all its element's atoms, and its marks are the means around their 10% and 90% points. Its count includes its share of the bonds, so a formally empty shell has one too.", "What a shell has below the lowest energy that is counted, as in the 2s bands of N, O and F, is left out, so its count can be short.", "Energies are from the valence-band top, and states are counted down to −12 eV, or −17 for K 3p. A shell may have gaps between its marks, so its centre is a mean and needn't be a level. Weight in a distant band can pull a mark far out, and the centre too.", "The shares of the highest filled and the lowest empty state are means over any states that are degenerate with them. Those within 0.3 eV can differ, since a flatter band nearby can outweigh that state.", "The remaining notes are on the crystal's structure and ground state.", "The gap in r²SCAN is typically 20 to 30% too narrow, by our tests."], "caution": "Some of these results are doubtful; see the notes after them.", "values": {"filled_shells": {"K 3p": {"electrons_per_atom": 6.0, "centre_eV": -10.54, "lower_mark_eV": -10.7, "upper_mark_eV": -10.2}, "Cl 3p": {"electrons_per_atom": 1.4, "centre_eV": -7.03, "lower_mark_eV": -7.2, "upper_mark_eV": -5.9}, "O 2p": {"electrons_per_atom": 4.7, "centre_eV": -2.54, "lower_mark_eV": -7.2, "upper_mark_eV": -0.1}}, "shares_within_0.3_eV_of_the_valence_band_top_percent": {"O 2p": 99, "the rest": 1}, "shares_within_0.3_eV_of_the_conduction_band_bottom_percent": {"O 2p": 20, "the rest": 80}, "shares_of_the_highest_filled_state_percent": {"O 2p": 99, "the rest": 1}, "shares_of_the_lowest_empty_state_percent": {"O 2p": 17, "the rest": 83}}, "structure": {"cell": {"a": 8.788, "b": 5.636, "c": 7.238}, "sites": [["K", "4c", 0.1807, 0.25, 0.1593], ["Cl", "4c", 0.0701, 0.25, 0.6874], ["O", "4c", 0.1951, 0.25, 0.5571], ["O", "4c", 0.4264, 0.25, 0.9084], ["O", "8d", 0.0809, 0.0406, 0.8041]], "relaxed_in": "r²SCAN", "starting_structure": "a measured one from the Crystallography Open Database"}, "ground_state": {"method": "r²SCAN", "program": "our DFT code", "energy_above_hull_meV_per_atom": 28, "magnetic_order": "none"}, "notes_on_the_results": {"notes": ["The highest energy at which K 3p holds most of the states is −10.45 eV, and the next band begins 0.30 eV above that.", "The rest of the states lies in shells that aren't named, such as most elements' outer s, or in no orbital, as between the atoms. At the conduction-band bottom it is so large that the named shells are a poor description. Most metals' empty p shells aren't projected on, so their neighbours' counts and shares take in part of that weight.", "The remaining notes are on the crystal's structure and ground state.", "Only estimates put some other structures of this formula higher, so one may still be lower. They rest partly on a stored DFT result in our DFT code's r²SCAN+rVV10, shifted by a fit to the scale of our DFT code's r²SCAN, and partly on structures that a learned potential relaxed, and DFT didn't."]}, "run_times": {"this_property": ["Our DFT code, r²SCAN single point with density of states (24 atoms, 60 k-points, 560-point k-mesh for the density of states): 48 s on 16 vCPUs (Intel Xeon)."]}}